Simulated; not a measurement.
{"formula": "Y2Co4InGe3", "space_group": "P-4m2", "property": "altermagnetism and spin splitting", "method": {"name": "r²SCAN", "program": "dft", "known_error": "Its classing of a given order agreed with a second analysis for all 137 antiferromagnets in our tests, so it is as sure as the calculated order and structure."}, "notes": ["The remaining notes are on the crystal's structure and ground state.", "r²SCAN puts the magnetic metals Cr, Fe and Co too low in energy beside many of their compounds, so one that has been made can seem unstable, most of all where that element is among its competing phases.", "r²SCAN can give a metal moments that are too large, or that the real one lacks, and can choose the wrong order."], "caution": "The crystal's structure or ground state is in some doubt; see the notes after the results.", "values": {"is_altermagnet": false, "largest_spin_moment_within_a_sphere_μB": 1.39}, "structure": {"cell": {"a": 4.008, "c": 10.312}, "sites": [["Y", "2g", 0, 0.5, 0.2372], ["Co", "1a", 0, 0, 0], ["Co", "1b", 0.5, 0.5, 0], ["Co", "2g", 0, 0.5, 0.6527], ["In", "1c", 0.5, 0.5, 0.5], ["Ge", "1d", 0, 0, 0.5], ["Ge", "2g", 0, 0.5, 0.8793]], "relaxed_in": "r²SCAN", "starting_structure": "a guess, made by putting other elements into a known structure and scaling its cell"}, "ground_state": {"method": "r²SCAN", "program": "dft", "energy_above_hull_meV_per_atom": 140, "magnetic_order": "antiferromagnetic"}, "notes_on_the_results": {"notes": ["In the calculated order, spins are opposed in half of the Co2–Co2 pairs at 4.01 Å and in half of the Co3–Co3 pairs at 4.01 Å. An element's sites are numbered as they come in the structure. The real crystal's pattern can be another.", "It isn't an altermagnet, since a translation takes one spin's atoms to the other's, which makes the two spins' bands the same at every k-point. None of the orders that were searched is one.", "The remaining notes are on the crystal's structure and ground state.", "In its magnetic order, a distortion strains the crystal by up to 1.1% and shifts atoms by up to 0.07 Å, which is averaged out in the structure that is given."]}}